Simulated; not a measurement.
{"material": "amorphous Ta₈₆Hf₁₄ oxide", "family": "optical oxide films and glasses", "design": {"base": "Ta", "second": "Hf", "second_percent": 14, "third": null, "third_percent": 0, "fourth": null, "fourth_percent": 0}, "nominal_atomic_percent": {"Hf": 4.08, "O": 70.85, "Ta": 25.07}, "method": "One cell of this glass, which learned potentials quenched from the melt and DFT then relaxed. One cell's values scatter about the glass's. Springs kept the hot anions from pairing. So fast a quench leaves more disorder than a real glass has, and the composition may really crystallise or unmix. VASP then calculated the cells in r²SCAN+rVV10 at one k-point, without spin. A cell counts as relaxed if no force is over 0.15 eV/Å. A learned potential proposes how the ions follow a strain or a field, and directions in which it slides are pinned. That can leave one cell's modulus a fifth too high. The moduli are Voigt's averages, an upper bound. Neighbours are counted within 1.32 times the cation's usual distance to its three nearest anions, and their means are over the cations. The mean bond length averages each kind of bond's median. The formation energy is from the elements' crystals and molecules, whose runs had their own cutoff and k-meshes, with no correction. The electrons' responses are plain r²SCAN's. The spectrum is of independent electrons on a finer mesh, with the empty bands raised by HSE06's shift. Tauc's line is fitted where α is 30,000 to 200,000 per cm, and no gap is given where it ends well below the cells' lowest transitions. The index is at 633 nm, from ε∞ in a finite field, with that spectrum's dispersion.", "check_against_measurements": {"summary": "Against measurements on dense films and bulk glasses of oxides and oxynitrides, this method's mean error, and its root-mean-square error in a change, were: density 1% low and 5% (45 cases); Young's modulus 18% low and 21% (29 cases); index 1% high and 3% (34 cases); dielectric constant κ 3% low and 37% (76 cases); Tauc gap 13% low and 23% (31 cases, and 1 with no value). Over amorphous materials of all sorts, they were 1% high and 2% for 50 bond lengths, and 1% high and 13% for 53 coordination numbers. No formation energy or thermal conductivity was compared.", "properties": {"density": {"bar": "met", "least_change_taken_as_resolved": "12%"}, "Young's modulus": {"bar": "missed, with an error in a change of 21% (23% among films), against a bar of 11% and 64% for predicting no change", "least_change_taken_as_resolved": "26%"}, "refractive index": {"bar": "missed, with an error in a change of 4.1% among films, against a bar of 3.5% and 19% for predicting no change", "least_change_taken_as_resolved": "7%"}, "dielectric constant κ": {"bar": "missed, with an error in a change of 37% (45% among films), against a bar of 15% and 90% for predicting no change", "least_change_taken_as_resolved": "57%"}, "Tauc gap": {"bar": "missed, with an error in a change of 23%, against a bar of 9% and 39% for predicting no change", "least_change_taken_as_resolved": "26%"}, "mean bond length": {"bar": "missed, with an error in a change of 2.7% among films, against a bar of 2% and 22% for predicting no change", "least_change_taken_as_resolved": "4%"}, "mean coordination number": {"bar": "missed, with an error in a change of 13% (15% among films), against a bar of 10% and 69% for predicting no change", "least_change_taken_as_resolved": "17%"}}}, "atoms_in_the_cell": {"Hf": 4, "O": 73, "Ta": 26}, "density_g_per_cm3": 8.077, "youngs_modulus_gpa": 123.117, "mean_coordination": 5.933, "mean_bond_length_angstrom": 1.993, "formation_energy_ev_per_atom": -3.12, "static_dielectric_constant": 19.031, "refractive_index": 2.143, "tauc_gap_ev": 4.567, "bulk_modulus_gpa": 110.673, "shear_modulus_gpa": 46.827, "electronic_dielectric_constant": 4.407, "hse06_gap_between_levels_at_gamma_ev": 4.555, "failures": [], "structure_from_the_learned_potential": {"cubic_cell_side_angstrom": 11.118, "positions_angstrom": {"Hf": [[9.432, 4.256, 2.58], [0.954, 10.131, 0.007], [9.082, 4.516, 6.061], [11.075, 6.03, 10.69]], "O": [[8.284, 8.478, 3.696], [5.273, 9.854, 10.829], [11.076, 3.09, 2.851], [10.397, 9.589, 4.043], [9.509, 2.814, 9.209], [5.718, 5.61, 4.289], [5.739, 4.334, 1.742], [2.151, 5.849, 6.083], [10.195, 2.451, 5.599], [2.727, 0.101, 0.631], [5.909, 9.797, 7.89], [8.591, 0.498, 3.571], [10.186, 5.147, 4.278], [7.095, 10.191, 1.903], [2.264, 9.413, 4.247], [3.366, 4.439, 8.378], [6.859, 0.399, 6.108], [5.508, 1.538, 0.833], [4.704, 5.522, 10.419], [10.592, 10.376, 1.722], [7.971, 2.768, 6.817], [4.568, 9.563, 2.915], [1.652, 6.268, 0.658], [1.668, 9.103, 1.765], [4.491, 3.711, 4.415], [7.867, 2.942, 2.052], [6.425, 6.926, 8.576], [5.841, 8.243, 5.064], [2.179, 9.64, 9.592], [3.636, 2.173, 10.019], [4.534, 5.947, 6.526], [10.993, 5.055, 6.663], [2.249, 2.033, 5.001], [11.114, 0.944, 7.953], [3.681, 5.681, 2.217], [6.242, 7.574, 0.026], [7.432, 3.848, 10.563], [4.36, 2.078, 6.81], [3.969, 7.81, 1.002], [7.783, 9.165, 9.386], [6.209, 2.022, 4.253], [6.239, 2.05, 9.173], [5.887, 4.281, 8.226], [3.729, 1.688, 2.93], [3.511, 7.231, 4.101], [1.505, 3.012, 7.264], [0.659, 11.02, 5.471], [4.1, 7.787, 8.912], [8.917, 8.906, 6.982], [8.508, 5.005, 7.942], [10.924, 7.631, 5.603], [2.014, 4.568, 4.028], [8.569, 1.152, 11.083], [8.171, 3.429, 4.442], [2.357, 3.044, 1.337], [4.38, 10.978, 5.138], [0.546, 4.578, 9.443], [9.234, 11.116, 6.08], [0.108, 8.153, 10.829], [10.239, 10.168, 9.909], [9.362, 6.747, 9.879], [8.043, 6.177, 5.565], [1.612, 6.764, 8.533], [0.409, 0.994, 10.76], [0.958, 6.944, 3.283], [7.767, 5.427, 3.032], [8.828, 8.599, 1.068], [6.117, 7.354, 2.398], [10.115, 5.173, 1.04], [1.261, 0.865, 2.935], [8.408, 0.448, 8.569], [0.643, 9.237, 7.435], [3.327, 8.822, 6.599]], "Ta": [[4.624, 2.777, 8.505], [6.399, 3.946, 3.479], [0.934, 10.225, 3.251], [5.146, 6.096, 1.008], [1.744, 2.8, 3.124], [7.819, 3.474, 8.638], [2.261, 8.49, 8.155], [3.744, 5.5, 4.835], [3.577, 1.664, 0.768], [4.108, 9.097, 4.837], [9.305, 8.509, 10.42], [10.074, 1.031, 9.624], [0.571, 1.627, 6.313], [8.138, 1.439, 5.166], [7.711, 10.359, 7.43], [7.132, 7.073, 4.205], [2.404, 7.183, 2.008], [1.456, 4.812, 7.865], [0.573, 6.095, 4.913], [7.197, 2.283, 0.414], [8.894, 9.916, 2.587], [5.63, 9.069, 1.466], [5.867, 8.671, 9.443], [10.496, 9.481, 6.068], [4.863, 5.977, 8.423], [4.262, 1.678, 4.792]]}}, "structure_relaxed_by_dft": {"cubic_cell_side_angstrom": 11.063, "positions_angstrom": {"Hf": [[9.384, 4.261, 2.503], [0.947, 10.096, 0.014], [9.04, 4.486, 6.018], [0.008, 6.021, 10.559]], "O": [[8.165, 8.509, 3.714], [5.175, 9.86, 10.755], [11.007, 3.084, 2.816], [10.313, 9.506, 4.01], [9.534, 2.836, 9.13], [5.684, 5.563, 4.234], [5.694, 4.276, 1.676], [2.154, 5.822, 6.107], [10.146, 2.421, 5.573], [2.72, 0.06, 0.662], [5.829, 9.798, 7.828], [8.554, 0.516, 3.541], [10.132, 5.093, 4.245], [7.061, 10.191, 1.812], [2.254, 9.323, 4.207], [3.378, 4.411, 8.354], [6.806, 0.409, 6.078], [5.483, 1.51, 0.873], [4.75, 5.488, 10.345], [10.544, 10.339, 1.708], [7.93, 2.772, 6.796], [4.575, 9.5, 2.936], [1.668, 6.266, 0.62], [1.643, 9.044, 1.749], [4.473, 3.665, 4.372], [7.809, 2.959, 2.021], [6.418, 6.969, 8.475], [5.787, 8.151, 5.074], [2.173, 9.617, 9.532], [3.613, 2.14, 9.994], [4.552, 5.891, 6.489], [10.953, 4.981, 6.628], [2.254, 2.01, 4.988], [0.01, 0.89, 7.916], [3.669, 5.65, 2.194], [6.226, 7.601, 11.063], [7.516, 3.927, 10.528], [4.391, 2.063, 6.802], [3.957, 7.774, 0.98], [7.71, 9.188, 9.346], [6.183, 1.989, 4.216], [6.234, 2.103, 9.316], [5.895, 4.249, 8.19], [3.712, 1.638, 2.923], [3.477, 7.17, 4.083], [1.534, 2.944, 7.233], [0.646, 10.921, 5.403], [4.045, 7.712, 8.887], [8.838, 8.829, 6.97], [8.499, 5.039, 7.893], [10.867, 7.559, 5.583], [1.993, 4.54, 4.05], [8.544, 1.199, 11.04], [8.116, 3.418, 4.412], [2.353, 3.045, 1.338], [4.33, 10.899, 5.165], [0.586, 4.462, 9.429], [9.179, 11.049, 6.053], [0.102, 8.138, 10.76], [10.166, 10.14, 9.876], [9.33, 6.722, 9.778], [8.02, 6.153, 5.53], [1.483, 6.701, 8.575], [0.432, 1.021, 10.729], [0.926, 6.887, 3.247], [7.733, 5.422, 2.988], [8.791, 8.517, 1.088], [6.113, 7.328, 2.353], [10.112, 5.188, 0.993], [1.237, 0.87, 2.933], [8.357, 0.516, 8.517], [0.6, 9.181, 7.422], [3.252, 8.723, 6.582]], "Ta": [[4.601, 2.772, 8.512], [6.372, 3.892, 3.42], [0.905, 10.167, 3.253], [5.148, 6.084, 1.006], [1.723, 2.773, 3.105], [7.829, 3.517, 8.618], [2.202, 8.408, 8.147], [3.735, 5.449, 4.819], [3.566, 1.63, 0.816], [4.077, 9.023, 4.836], [9.238, 8.467, 10.365], [10.036, 1.052, 9.589], [0.574, 1.574, 6.279], [8.088, 1.442, 5.14], [7.674, 10.326, 7.413], [7.094, 7.025, 4.175], [2.386, 7.158, 2.007], [1.455, 4.737, 7.834], [0.586, 6.023, 4.885], [7.128, 2.307, 0.343], [8.828, 9.887, 2.554], [5.585, 9.058, 1.426], [5.787, 8.682, 9.371], [10.407, 9.388, 6.038], [4.901, 5.95, 8.377], [4.25, 1.652, 4.806]]}}, "run_times": ["melt and quench on the learned potential PET-MAD-S 1.6 (with VASP's single points, to correct its pressure), 5 runs (96 to 103 atoms): 7,028 to 13,793 s each on 4 vCPUs (AMD EPYC).", "r²SCAN+rVV10 relaxation in VASP, 6 runs (96 to 103 atoms): 647 to 2,172 s each on 16 vCPUs (AMD EPYC, Intel Xeon).", "r²SCAN response to a field in VASP, 4 runs (96 to 103 atoms): 2,270 to 3,712 s each on 16 vCPUs (AMD EPYC).", "r²SCAN+rVV10 force constants in VASP, 4 runs (96 to 103 atoms): 727 to 1,064 s each on 16 vCPUs (AMD EPYC, Intel Xeon).", "r²SCAN+rVV10 elastic constants in VASP, 6 runs (96 to 103 atoms): 820 to 3,061 s each on 16 vCPUs (AMD EPYC, Intel Xeon).", "HSE06 levels in VASP, 4 runs (96 to 103 atoms): 283 to 491 s each on 16 vCPUs (AMD EPYC, Intel Xeon).", "r²SCAN optical spectrum in VASP, 4 runs (96 to 103 atoms): 450 to 1,815 s each on 16 vCPUs (AMD EPYC).", "r²SCAN response to a field in VASP (again, by damped steps, as the Born charges had missed their sum rule) (96 atoms): 4,203 s on 16 vCPUs (AMD EPYC).", "melt and quench on the learned potential PET-MAD-S 1.6 (96 atoms): 4,670 s on 4 vCPUs (Intel Xeon)."]}